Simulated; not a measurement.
{"formula": "Ca3Rh2Ag", "space_group": "P4/mmm", "property": "electric field gradients and quadrupole couplings", "method": {"name": "r²SCAN", "program": "dft", "known_error": "In our tests on 74 crystals, 83 quadrupole couplings of various elements lay typically 10% from the measured ones, and within 25% four times in five, though small ones can be far off."}, "notes": ["The gradients are for atoms at rest. Vzz is the tensor's principal value of largest size. A coupling is the size of eQVzz/h, for the isotope's tabulated quadrupole moment Q (Stone, IAEA, INDC(NDS)-0833, 2021). A site's number counts its element's sites in the structure's order."], "caution": "Some of these results are doubtful; see the notes after them.", "values": {"sites": {"Ca1": {"Vzz_1e21_V_per_m2": -1.07, "asymmetry": 0.0, "Vzz_axis": "along c", "isotope": "43Ca", "quadrupole_coupling_size_MHz": 1.06, "highest_NQR_line_MHz": 0.227}, "Ca2": {"Vzz_1e21_V_per_m2": -0.17, "asymmetry": 0.0, "Vzz_axis": "along c", "isotope": "43Ca", "quadrupole_coupling_size_MHz": 0.172, "highest_NQR_line_MHz": 0.037}, "Rh": {"Vzz_1e21_V_per_m2": 2.85, "asymmetry": 0.0}, "Ag": {"Vzz_1e21_V_per_m2": null}}}, "structure": {"cell": {"a": 3.393, "c": 11.098}, "sites": [["Ca", "1a", 0, 0, 0], ["Ca", "2g", 0, 0, 0.3089], ["Rh", "2h", 0.5, 0.5, 0.1602], ["Ag", "1d", 0.5, 0.5, 0.5]], "relaxed_in": "r²SCAN", "starting_structure": "a calculated one from the Alexandria database"}, "ground_state": {"method": "r²SCAN", "program": "dft", "energy_above_hull_meV_per_atom": 64, "magnetic_order": "none"}, "notes_on_the_results": {"notes": ["In 10²¹ V/m², Vzz comes out as +0.02 (asymmetry 0.00) at Ag. That isn't given as a value, since it changes much with the k-points.", "At Ca2, a coarser mesh of k-points changes the gradient by 7%.", "At Rh, a coarser mesh of k-points may change the gradient by up to a quarter, or by 0.04 × 10²¹ V/m² where it is small."]}, "run_times": {"this_property": ["r²SCAN single point with electric field gradients (6 atoms, 2,890 k-points): 6 s on 16 vCPUs (AMD EPYC).", "r²SCAN single point with electric field gradients (6 atoms, 1,352 k-points): 33 s on 4 vCPUs (Intel Xeon).", "Together these used 3.8 vCPU-minutes."]}}